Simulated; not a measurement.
{"formula": "BaNb2O3(PO4)2", "space_group": "R-3m", "property": "spin–orbit splittings at the band edges", "method": {"name": "r²SCAN with spin–orbit coupling", "program": "dft", "known_error": "In our tests on 11 semiconductors with no atom heavier than tellurium, r²SCAN's split-off energies were typically 5% under the measured ones (in Carrier and Wei, arXiv:cond-mat/0403409), while its gaps are usually too narrow, and its spin splittings have had only one test against measurement (Sakano et al., arXiv:1205.3005)."}, "notes": ["The bands, and so the gap, were made self-consistent with spin–orbit coupling, with no atom moved.", "The crystal has an inversion, which with time reversal keeps every level twofold, so no band's spins are split.", "The remaining notes are on the crystal's structure and ground state.", "The gap in r²SCAN is typically 20 to 30% too narrow, by our tests."], "caution": "Some of these results are doubtful; see the notes after them.", "values": {"r²SCAN_gap_without_the_coupling_eV": 2.51, "r²SCAN_gap_with_the_coupling_eV": 2.49, "valence_top_at": "Γ", "conduction_bottom_at": "Γ", "valence_spin_splitting_meV": 0, "valence_spin_splitting_coefficient_α_eV_Å": 0, "conduction_spin_splitting_meV": 0, "conduction_spin_splitting_coefficient_α_eV_Å": 0}, "measured": ["Measured: band gap 3.55 eV (powder, UV/Vis spectroscopy)."], "structure": {"cell": {"a": 5.296, "c": 29.096}, "sites": [["Ba", "3a", 0, 0, 0], ["Nb", "6c", 0, 0, 0.129], ["P", "6c", 0, 0, 0.3994], ["O", "6c", 0, 0, 0.3477], ["O", "9d", 0.5, 0, 0.5], ["O", "18h", 0.1585, 0.8415, 0.582]], "relaxed_in": "r²SCAN", "starting_structure": "a calculated one, made by putting other elements into a structure from the Materials Project or the Crystallography Open Database and relaxing it with the learned potential PET-OMat"}, "ground_state": {"method": "r²SCAN", "program": "dft", "energy_above_hull_meV_per_atom": 4, "magnetic_order": "none"}, "notes_on_the_results": {"notes": ["Without the coupling, the conduction edge at Γ has three levels within 192 meV. With it, the second pair of levels there lies 168 meV higher than the first, and the third 259 meV higher. The closest fit to one threefold level has a split-off energy of 119 meV, with the reverse of the coupling's sign in p orbitals. That doesn't count as a value, since unrelated levels can fit an energy so far under their spread by chance.", "Without the coupling, the valence edge isn't a threefold level that lies clear of the other bands, so it gets no split-off energy."]}, "run_times": {"this_property": ["r²SCAN+SOC single point with band energies (16 atoms, 49 k-points, with a search for the band edges over many further k-points): 11 s on 16 vCPUs (AMD EPYC)."]}}